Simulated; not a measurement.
{"formula": "SnO", "space_group": "P4/nmm", "property": "a dopant's or impurity's charge states, levels and formation energy", "of": {"defect": "Rh on Sn's site"}, "series": ["Guests on Sn's site in SnO (P4/nmm)", "Rh on Sn's site in different crystals"], "results": {"r²SCAN+rVV10": {"method": {"name": "r²SCAN+rVV10 supercell at one k-point, searched from several starting structures in PBEsol, corrected for its size, and set against HSE06's band edges, with the energies of the states that are stable or nearly so from a larger supercell of 100 atoms at four k-points", "program": "VASP 6.6.1 for the supercells and the alignment of the band edges, and our DFT code for the host's permittivities, gap in HSE06 and competing phases, with our own scripts for the search, the relaxations and the size correction", "known_error": "As it's run here, against 33 measured levels of 4d and 5d metals on a site (21 in Si or Ge), this method was 0.18 eV off on average, or 14% of the gap (35% at worst), and mostly too high, where guessing mid-gap is 26% off. Any that it didn't find in the gap (5) count as at its edge. That passed our mark. For impurities of all sorts it missed our pass mark in Ge, since it lacked over a fifth of the levels and it often mistook the change from one guest to another: 29 levels were 24% of the gap off on average, and mostly too high. The tests of the method as it's run here weren't blind: the calculation, and our rules for which values count, were refined after results on those cases had been seen, though nothing was fitted to them. Formation energies were checked only for 8 interstitial 3d metals in Si, and were 0.43 eV (16%) from measured ones on average, and mostly too low.", "formation_energies": "They are VASP's, all raised by 0.03 eV, which is our DFT code's difference from it on single points at a charge of 0, each with its own elements. That is because VASP's PAW files here are lighter."}, "values": {"host_band_gap_in_HSE06_eV": 0.27, "stable_charges": [0, -1], "transition_levels": [{"charges": "0/-1", "above_valence_band_eV": 0.19, "below_conduction_band_eV": 0.08}], "formation_energy_with_fermi_level_at_valence_band_top_eV": {"0": 4.2, "-1": 4.39}, "formation_energy_with_fermi_level_in_mid_gap_eV": 4.2, "growth_for_these_energies": {"favours_the_defect": "most", "chemical_potentials_from_elements_at_0_K_eV": {"Rh": -1.33, "Sn": 0.0}, "in_equilibrium_with": ["the phases into which the crystal would decompose, in its place", "elemental Sn", "solid RhSn₂ from the Materials Project"]}, "unpaired_electrons": {"0": 1, "-1": 0}}, "bader_charges": {"method": "Bader's partition of r²SCAN+rVV10's density in our DFT code, on VASP's structures and spins, in units of e. They are usually much smaller than formal charges.", "by_the_cell's_charge": {"0": {"guest": 0.78, "atom_that_it_replaces": 1.33, "nearest_neighbours": [{"element": "O", "count": 4, "mean_charge": -1.24, "in_the_perfect_crystal": -1.33}]}, "−1": {"guest": 0.5, "atom_that_it_replaces": 1.33, "nearest_neighbours": [{"element": "O", "count": 4, "mean_charge": -1.27, "in_the_perfect_crystal": -1.33}]}}}, "second_code": {"method": "Our DFT code repeated the stable states in r²SCAN+rVV10 as single points on VASP's structures and spins, with its own PAW files and its own energies of the elements. It then searched each for a lower electronic state, with the spin free and the atoms held. The structures, the band edges, any change in a larger supercell and any hydrogen-like estimate are taken from the first calculation, so those aren't checked.", "levels_above_valence_band": {"(0/−1)": {"VASP_eV": 0.19, "dft_eV": 0.19, "difference_as_percent_of_the_gap": 1.1}}, "formation_energy_from_the_elements_in_mid_gap": {"VASP_eV": 2.85, "dft_eV": 2.87, "difference_as_percent": 0.9}, "search_by_charge": {"0": "It found no state more than 0.05 eV lower.", "−1": "It found no state more than 0.05 eV lower."}}}, "HSE06": {"method": {"name": "HSE06 supercell at one k-point, with the atoms relaxed from where r²SCAN+rVV10 left them after a search in PBEsol, and corrected for its size, with r²SCAN+rVV10's changes of energy in a larger supercell of 100 atoms at four k-points", "program": "Our DFT code, after the semilocal runs in VASP 6.6.1, with our own scripts for the search, the relaxations and the size correction", "known_error": "As it's run here, against 33 measured levels of 4d and 5d metals on a site (21 in Si or Ge), this method was 0.12 eV off on average, or 10% of the gap (32% at worst), and mostly too high, where guessing mid-gap is 26% off. Any that it didn't find in the gap (6) count as at its edge. That passed our mark. For impurities of all sorts it missed our pass mark in Ge, since it lacked over a fifth of the levels and it often mistook the change from one guest to another: 30 levels were 24% of the gap off on average, and mostly too high. The tests of the method as it's run here weren't blind: the calculation, and our rules for which values count, were refined after results on those cases had been seen, though nothing was fitted to them."}, "values": {"host_band_gap_eV": 0.33, "stable_charges": [0, -1], "transition_levels": [{"charges": "0/-1", "above_valence_band_eV": 0.08, "below_conduction_band_eV": 0.25}]}}, "DD-RSH-CAM": {"method": {"name": "DD-RSH-CAM supercell at one k-point, with the atoms relaxed from where r²SCAN+rVV10 left them after a search in PBEsol, and corrected for its size, with r²SCAN+rVV10's changes of energy in a larger supercell of 100 atoms at four k-points", "program": "Our DFT code, after the semilocal runs in VASP 6.6.1, with our own scripts for the search, the relaxations and the size correction", "known_error": "As it's run here, against 31 measured levels of 4d and 5d metals on a site (21 in Si or Ge), this method was 0.17 eV off on average, or 13% of the gap (32% at worst), and mostly too high, where guessing mid-gap is 25% off. Any that it didn't find in the gap (6) count as at its edge. That passed our mark. It gave no value for 2 more. For impurities of all sorts it missed our pass mark in Ge, since it lacked over a fifth of the levels and it often mistook the change from one guest to another: 30 levels were 23% of the gap off on average, and mostly too high. The tests of the method as it's run here weren't blind: the calculation, and our rules for which values count, were refined after results on those cases had been seen, though nothing was fitted to them."}, "values": {"host_band_gap_eV": 0.56, "stable_charges": [0, -1], "transition_levels": [{"charges": "0/-1", "above_valence_band_eV": 0.21, "below_conduction_band_eV": 0.35}], "capture_of_a_carrier": {"check_of_the_relaxation_energy": {"method": "r²SCAN+rVV10 in VASP, on its own structures, corrected for each cell's size", "in_the_first_supercell_at_one_k_point_eV": 0.32, "in_100_atoms_with_four_k_points_eV": 0.24, "note": "If the defect's level is nearly degenerate, those four can hide a real Jahn–Teller distortion, and that cell's value may itself be too low."}, "doubt": "In r²SCAN+rVV10 a larger supercell with four k-points makes the relaxation energy 25% lower. If the defect's level is nearly degenerate, those four can hide a real Jahn–Teller distortion, and that cell's value may itself be too low. Neither cell's value is known to be right. This capture's own is the first cell's, so it and the distance, Huang–Rhys factor, barrier and emission that go with it can't be trusted. The zero-phonon line doesn't depend on it.", "charge_before": 0, "captures": "electron", "zero_phonon_line_eV": 0.35, "relaxation_energy_eV": 0.62, "mean_phonon_energy_meV": 57, "huang_rhys_factor": null, "classical_barrier_to_nonradiative_capture_eV": null, "emission_peak_if_radiative_eV": null, "emission_width_at_300_K_eV": null}}}}, "agreement": "The functionals r²SCAN+rVV10, HSE06 and DD-RSH-CAM agree that this defect can turn negative (an acceptor level), and that it is stable at a charge of 0 and −1. A level counts here however deep it is, and needn't dope the crystal. The one level that can be compared is (0/−1): r²SCAN+rVV10, HSE06 and DD-RSH-CAM put it 70%, 24% and 37% of the way up their gaps, and differ by 46% of the gap. These results aren't independent: the hybrids start from r²SCAN+rVV10's structures and spins, or from each other's, and try no other charge, and r²SCAN+rVV10 takes HSE06's band edges.", "formation_energy_from_the_elements_in_mid_gap": {"about": "The guest comes from its element at 0 K, and any atom that it replaces returns to its own, so no compound limits their chemical potentials. The Fermi level is in the middle of HSE06's gap, and each method has its own lowest charge there. The elements have r²SCAN's structures and magnetic orders in each method, but for weak moments and moves worth under 0.05 eV, and any change that r²SCAN found in a larger supercell is added in each. Unless it's noted otherwise, the r²SCAN and rev-vdW-DF2 values are VASP's, shifted by our DFT code's difference from it on single points in r²SCAN. The HSE06 value comes from the same code and supercells as its levels, with no dispersion forces. The rev-vdW-DF2 value comes from single points in VASP on r²SCAN's structures and spins, at each charge within 0.5 eV of the lowest in r²SCAN. HSE06's and rev-vdW-DF2's formation energies haven't been checked against measurements. The charge in mid-gap is 0 in r²SCAN+rVV10, −1 in HSE06, −1 in rev-vdW-DF2. HSE06's value rests on elemental Rh, and a hybrid is poorly suited to a metal with partly filled d bands.", "r²SCAN+rVV10": {"program": "VASP, shifted towards our DFT code", "charge": 0, "energy_eV": 2.87}, "HSE06": {"program": "our DFT code", "charge": -1, "energy_eV": 2.01, "by_charge_with_fermi_level_at_valence_band_top_eV": {"0": 2.1, "−1": 2.18}}, "rev-vdW-DF2": {"program": "VASP, shifted towards our DFT code", "charge": -1, "energy_eV": 3.02}, "agreement": {"on_the_sign": "they agree", "spread_eV": 1.01, "spread_as_percent_of_the_mean_size": 38}}, "explaining_quantities": {"about": "These are for the first supercell, and the charges that came out stable, except those whose energy is only an estimate. Each functional relaxes from the last one's structure, and stops once it's predicted to gain under 8 meV more (16 in r²SCAN, after its first step), so distances may be a few hundredths of an Å off its own minimum, or still the last one's. One k-point can split bonds that should be equal, by as much as 6% for a soft centre in a narrow gap, and so a splitting of that size doesn't show a real distortion. A guest's move off its site may be false too. Orbitals are Kohn–Sham ones at the supercell's one k-point, which misses the band edges, and count from that functional's own valence-band top with no correction for the cell's charge, so they aren't transition levels. The nearest atoms needn't all be bonded.", "host_band_edges_on_r²SCAN+rVV10's_structure_with_the_mean_potentials_aligned": {"r²SCAN+rVV10": {"valence_band_top_eV": 0.0, "conduction_band_bottom_eV": 0.03}, "HSE06": {"valence_band_top_eV": -0.16, "conduction_band_bottom_eV": 0.11}}, "host_static_permittivity_in_r²SCAN_principal_values": [12.6, 22.2, 22.2], "r²SCAN+rVV10": {"moments_and_shares": "within VASP's atomic spheres", "nearest_atoms_of_the_replaced_atom_Å": {"O": [2.22, 2.22, 2.22, 2.22]}, "by_charge": {"0": {"nearest_atoms_Å": {"O": [2.0, 2.01, 2.06, 2.06]}, "guest_off_its_site_Å": 0.71, "largest_move_of_a_host_atom_Å": 0.12, "the_cell's_moment_μB": 1, "moment_on_the_guest_μB": 0.53, "highest_filled_orbital": {"eV": -0.24, "percent_on_the_guest": 5}, "lowest_empty_orbital": {"eV": 0.08, "percent_on_the_guest": 54}}, "-1": {"nearest_atoms_Å": {"O": [2.06, 2.06, 2.06, 2.06]}, "guest_off_its_site_Å": 0.87, "largest_move_of_a_host_atom_Å": 0.15, "the_cell's_moment_μB": 0, "highest_filled_orbital": {"eV": -0.1, "percent_on_the_guest": 39}, "lowest_empty_orbital": {"eV": 1.1, "percent_on_the_guest": 6}}}}, "HSE06": {"moments_and_shares": "Hirshfeld's and Voronoi's, in our DFT code", "nearest_atoms_of_the_replaced_atom_Å": {"O": [2.21, 2.21, 2.21, 2.21]}, "by_charge": {"0": {"nearest_atoms_Å": {"O": [1.96, 1.97, 2.04, 2.04]}, "guest_off_its_site_Å": 0.76, "largest_move_of_a_host_atom_Å": 0.11, "the_cell's_moment_μB": 1, "moment_on_the_guest_μB": 0.76, "highest_filled_orbital": {"eV": -0.33, "percent_on_the_guest": 2}, "lowest_empty_orbital": {"eV": 0.79, "percent_on_the_guest": 63}}, "-1": {"nearest_atoms_Å": {"O": [2.05, 2.06, 2.06, 2.06]}, "guest_off_its_site_Å": 0.92, "largest_move_of_a_host_atom_Å": 0.15, "the_cell's_moment_μB": 0, "highest_filled_orbital": {"eV": -0.25, "percent_on_the_guest": 8}, "lowest_empty_orbital": {"eV": 1.48, "percent_on_the_guest": 2}}}}, "DD-RSH-CAM": {"moments_and_shares": "Hirshfeld's and Voronoi's, in our DFT code", "nearest_atoms_of_the_replaced_atom_Å": {"O": [2.2, 2.2, 2.2, 2.2]}, "by_charge": {"0": {"nearest_atoms_Å": {"O": [1.97, 1.97, 2.03, 2.03]}, "guest_off_its_site_Å": 0.77, "largest_move_of_a_host_atom_Å": 0.11, "the_cell's_moment_μB": 1, "moment_on_the_guest_μB": 0.83, "highest_filled_orbital": {"eV": -0.33, "percent_on_the_guest": 1}, "lowest_empty_orbital": {"eV": 1.38, "percent_on_the_guest": 58}}, "-1": {"nearest_atoms_Å": {"O": [2.05, 2.06, 2.06, 2.06]}, "guest_off_its_site_Å": 0.9, "largest_move_of_a_host_atom_Å": 0.15, "the_cell's_moment_μB": 0, "highest_filled_orbital": {"eV": -0.25, "percent_on_the_guest": 5}, "lowest_empty_orbital": {"eV": 1.72, "percent_on_the_guest": 2}}}}}, "structure": {"host": {"relaxed_in": "r²SCAN+rVV10", "relaxed_by": "our DFT code", "origin_choice": 2, "cell": {"a": 3.795, "c": 4.767}, "sites": [["Sn", "2c", 0.25, 0.25, 0.2403], ["O", "2a", 0.75, 0.25, 0]], "starting_structure": "a measured one from the Crystallography Open Database"}, "defect_in_r²SCAN+rVV10": {"supercell_vectors_Å": [[7.589, -3.795, 4.767], [3.795, 7.589, -4.767], [-3.795, 7.589, 4.767]], "the_16_nearest_atoms_from_the_guest_by_charge_Å": {"0": [["O", 1.95, 0.01, -0.46], ["O", -1.96, -0.02, -0.48], ["O", 0.0, 2.01, -0.44], ["O", 0.02, -2.02, -0.42], ["Sn", -1.91, 1.95, -1.58], ["Sn", 1.91, -1.95, -1.58], ["Sn", 1.91, 1.94, -1.58], ["Sn", -1.9, -1.97, -1.57], ["Sn", -3.78, -0.01, 0.72], ["Sn", 3.79, 0.0, 0.74], ["Sn", 0.01, 3.82, 0.73], ["Sn", 0.03, -3.83, 0.74], ["Sn", -0.02, -0.01, -4.08], ["Sn", 1.89, 1.87, 3.12], ["Sn", -1.88, 1.85, 3.15], ["Sn", -1.88, -1.88, 3.15]], "-1": [["O", 0.01, 2.04, -0.3], ["O", -2.03, -0.03, -0.33], ["O", -0.02, -2.04, -0.32], ["O", 2.04, 0.03, -0.3], ["Sn", 1.9, -1.89, -1.41], ["Sn", -1.9, 1.91, -1.42], ["Sn", 1.91, 1.93, -1.41], ["Sn", -1.94, -1.94, -1.41], ["Sn", -3.77, 0.01, 0.9], ["Sn", 3.79, 0.01, 0.9], ["Sn", 0.02, -3.79, 0.9], ["Sn", 0.0, 3.8, 0.9], ["Sn", -0.04, -0.02, -3.93], ["Sn", 1.87, 1.87, 3.26], ["Sn", 1.92, -1.88, 3.3], ["Sn", -1.9, 1.89, 3.31]]}}}, "notes": {"on all the methods": ["Charges from +3 to −1 were calculated, in a supercell of 48 atoms whose images lie 9.7 Å apart. There, at one mean-value k-point, away from Γ, VASP relaxed 55 defect structures with PBEsol, and then, with r²SCAN+rVV10, the best at each charge that the defect held. A relaxation stops, often at its first step in the second functional, once it is predicted to gain under 4 meV more in the first or 8 meV in the second (16 after its first step), and that gain is counted. One that runs out of steps may have up to 50 meV left. The size correction (after Kumagai and Oba) uses a static permittivity of 13 to 22 by axis. That permittivity may not be converged. Of the structures in PBEsol, 36 began from random distortions, at charges of +1, 0 and −1, and eight of these came to no usable end. Where PBEsol left other forms near the best there, the lowest few were relaxed in r²SCAN+rVV10 too. Last, two in PBEsol began from the best structure of a nearby charge. That stage found no clearly lower state that is counted. Since the first supercell's size can decide between close structures, one more of them, at a charge of −1, was relaxed in r²SCAN+rVV10 in a larger one too. No clearly lower state came of that.", "Only the nearest neighbours are listed, so longer bonds may be left out.", "Every value leaves out spin–orbit coupling.", "The host was relaxed with its symmetry kept. On a coarser k-mesh that both codes took, VASP's gap with the supercell's PAW files differs from our DFT code's in HSE06 by +0.017 eV (+6.2%), and in DD-RSH-CAM by +0.030 eV (+8.4%).", "DD-RSH-CAM's share of exact exchange comes from the electronic permittivity in r²SCAN, and wasn't made self-consistent. Fitted to the screening in the random-phase approximation on r²SCAN's bands, its inverse range is 1.30 Å⁻¹.", "The search can still miss a lower structure. In 91 settled defects of a random sample, twelve further random starting structures at each charge that they held lowered the least energy at some Fermi level by over 0.1 eV in 11, in r²SCAN's first supercell. The median of those falls was 0.4 eV (17% of the gap), and the largest 1.9 eV. Counting unstable charges too, 27 of 424 states fell by over 0.1 eV. This record's values include no such further random structures.", "To scale any error here, 0.1 eV is 37% of this crystal's gap in HSE06. The tests and other runs of ours that the methods' notes cite mostly used earlier builds of the programs."], "on r²SCAN+rVV10": ["Aligned by the mean electrostatic potential, HSE06's valence-band top lies 0.16 eV below r²SCAN+rVV10's, and its conduction-band bottom 0.08 eV above r²SCAN+rVV10's, whose gap is 0.03 eV with the supercell's settings. Since its bands meet or nearly do, r²SCAN+rVV10's edges needn't be the same states as HSE06's, so whatever rests on them is rough. Unless it is said below, a deep level stays put while those edges move, so its depth changes by that edge's shift.", "With r²SCAN+rVV10, VASP also relaxed the states that are stable or nearly so in a larger supercell, of 100 atoms whose images lie 12.3 Å apart, and corrected them likewise. That changed their energies by +0.12 eV at 0 and +0.09 eV at −1. In that cell they and the perfect crystal were last relaxed with four k-points in place of one, which by itself changed their energies by up to 0.05 eV. The results include those changes, while the structures are the first cell's. Any other charge takes the change of the nearest one that was repeated. Counting from the valence-band top, the first cell alone gave (0/−1) at 0.22 eV. A still larger cell might move the formation energy by up to as much again, either way.", "No positive state was found to be stable in the gap (though the crossing (+1/0) lies only 0.41 eV inside the valence band).", "At a charge of 0, with one unpaired electron and 58% of the atoms' spin on one Rh, it has 4 O at 2.00 to 2.06 Å, where Sn had 4 O at 2.22 Å, and lies 0.7 Å off the site. At a charge of −1, it has 4 O at 2.06 Å, where Sn had 4 O at 2.22 Å, and lies 0.9 Å off the site.", "These energies put the crystal 40 meV per atom above its competing phases of other formulas, so it is taken as level with them, which narrows the chemical potentials' range or fixes them.", "Where Rh has a partly filled d or f shell, its levels are less sure, since r²SCAN misplaces such a shell.", "These numbers aren't settled, and are only for information. With the Fermi level at the valence-band top, the formation energy came out at 4.61 eV at a charge of +1.", "With the Fermi level at the valence-band top, the formation energy is 7.07 eV at a charge of +3 and 6.14 eV at +2. By these runs those charges are never stable, and in a larger cell the defect may not keep them.", "O₂ is taken as no richer than at 1000 K and 1 bar, and all else is at 0 K.", "The level (0/−1) lies so near the conduction-band bottom that the charge −1 may not be stable.", "The chemical potentials rest on energies at 0 K in r²SCAN+rVV10, by our DFT code, of the elements, the host and any competing phases, each relaxed within its symmetry and searched for lower magnetic states in small cells. Those phases were picked from lists of known and predicted crystals by earlier calculations and learned potentials' estimates, so one may have been missed. Unmeasured cells that seem to be only the host with a little of the guest weren't counted."], "on HSE06": ["Our DFT code then relaxed the perfect cell and five of the defect's structures in HSE06, on the same lattice but without dispersion forces. The perfect cell's atoms moved by up to 0.02 Å, which gained 0.05 eV, and the defect's structures were given the same moves beforehand. The valence-band top and the gap of 0.33 eV are HSE06's by our DFT code for the crystal's own cell, whose atoms were relaxed likewise, but on a k-mesh and with its symmetry kept. That widened the gap by 0.06 eV.", "At each structure's end our DFT code searched for a lower electronic state, with the net spin free. The atoms were held in that search, so it can miss a state that is lower only once they have moved. At a charge of +3 it found a state 0.27 eV lower, with a net moment of 0.0 μB, which isn't counted, since a carrier is in a band or a wide orbital there, which gains too much by exchange with itself in so small a cell.", "With r²SCAN+rVV10, VASP also relaxed the states that are stable or nearly so in a larger supercell, of 100 atoms whose images lie 12.3 Å apart, and corrected them likewise. That changed their energies by +0.12 eV at 0 and +0.09 eV at −1. In that cell they and the perfect crystal were last relaxed with four k-points in place of one, which by itself changed their energies by up to 0.05 eV. HSE06 wasn't run in that cell, and its energies at those charges are given the same changes. Any other charge takes the change of the nearest one that was repeated.", "As the Fermi level rises through the gap, the defect's charge goes from 0 to −1. (0/−1) lies 0.08 eV above the valence-band top and 0.25 eV below the conduction-band bottom. No positive state was found to be stable in the gap.", "Counting from the valence-band top, the study from r²SCAN+rVV10's energies, in HSE06's gap of 0.27 eV on r²SCAN's structure, has (0/−1) at 0.19 eV.", "At a charge of 0, with one unpaired electron and 75% of the atoms' spin on one Rh, it has 4 O at 1.96 to 2.04 Å, where Sn had 4 O at 2.21 Å, and lies 0.8 Å off the site. At a charge of −1, it has 4 O at 2.05 Å, where Sn had 4 O at 2.21 Å, and lies 0.9 Å off the site.", "In HSE06 some of the charge is in a band at a charge of +1, so that state is left out.", "The defect's own relaxation in HSE06 gained 0.06 eV at +3, 0.04 eV at +2, 0.03 eV at 0 and 0.01 eV at −1.", "Where Rh has a partly filled d or f shell, its levels are less sure, since its starting structures and spins come from semilocal functionals, and a hybrid too can misplace such a shell."], "on DD-RSH-CAM": ["Our DFT code then relaxed the perfect cell and five of the defect's structures in DD-RSH-CAM, on the same lattice but without dispersion forces. The perfect cell's atoms moved by up to 0.03 Å, which gained 0.26 eV, and the defect's structures were given the same moves beforehand. The valence-band top and the gap of 0.56 eV are DD-RSH-CAM's by our DFT code for the crystal's own cell, whose atoms were relaxed likewise, but on a k-mesh and with its symmetry kept. That widened the gap by 0.20 eV. DD-RSH-CAM's share of exact exchange falls from 100% at short range to 13% at long range, which is the inverse of the crystal's electronic permittivity, and is half way between at 0.4 Å.", "At each structure's end our DFT code searched for a lower electronic state, with the net spin free. The atoms were held in that search, so it can miss a state that is lower only once they have moved. At a charge of +3 it found a state 0.43 eV lower, with a net moment of 0.0 μB, which isn't counted, since a carrier is in a band or a wide orbital there, which gains too much by exchange with itself in so small a cell.", "With r²SCAN+rVV10, VASP also relaxed the states that are stable or nearly so in a larger supercell, of 100 atoms whose images lie 12.3 Å apart, and corrected them likewise. That changed their energies by +0.12 eV at 0 and +0.09 eV at −1. In that cell they and the perfect crystal were last relaxed with four k-points in place of one, which by itself changed their energies by up to 0.05 eV. DD-RSH-CAM wasn't run in that cell, and its energies at those charges are given the same changes. Any other charge takes the change of the nearest one that was repeated.", "As the Fermi level rises through the gap, the defect's charge goes from 0 to −1. (0/−1) lies 0.21 eV above the valence-band top and 0.35 eV below the conduction-band bottom. No positive state was found to be stable in the gap.", "Counting from the valence-band top, the study from r²SCAN+rVV10's energies, in HSE06's gap of 0.3 eV, has (0/−1) at 0.19 eV. That puts (0/−1) 0.08 eV below HSE06's conduction-band bottom.", "At a charge of 0, with one unpaired electron and 81% of the atoms' spin on one Rh, it has 4 O at 1.97 to 2.03 Å, where Sn had 4 O at 2.20 Å, and lies 0.8 Å off the site. At a charge of −1, it has 4 O at 2.06 Å, where Sn had 4 O at 2.20 Å, and lies 0.9 Å off the site.", "In DD-RSH-CAM some of the charge is in a band at a charge of +1, so that state is left out.", "The defect's own relaxation in DD-RSH-CAM gained 0.15 eV at +3, 0.12 eV at +2, 0.03 eV at 0 and 0.02 eV at −1.", "At a charge of 0 the defect can capture an electron from the conduction-band bottom, which frees 0.35 eV. The atoms then move, by 2.4 amu^½ Å in mass-weighted distance, and give 0.62 eV to phonons. Of that relaxation, 0.18 eV is the correction for the cell's size, mostly for the ions' polarisation beyond it. The motion and its forces are only those within the cell. By the forces that set off that motion, the phonons' mean energy is 57 meV. Any error in DD-RSH-CAM's gap passes into these energies. This isn't the light of a transition within Rh's own d or f shells, which wasn't calculated. This hybrid's light, as it's calculated here, wasn't checked against measurement. In r²SCAN+rVV10 a larger supercell with four k-points makes the relaxation energy 25% lower. If the defect's level is nearly degenerate, those four can hide a real Jahn–Teller distortion, and that cell's value may itself be too low. Neither cell's value is known to be right. This capture's own is the first cell's, so it and the distance, Huang–Rhys factor, barrier and emission that go with it can't be trusted. The zero-phonon line doesn't depend on it.", "Where Rh has a partly filled d or f shell, its levels are less sure, since its starting structures and spins come from semilocal functionals, and a hybrid too can misplace such a shell.", "In our tests on oxides of Zn, Cd or main-group metals, DD-RSH-CAM's gap was usually wider than the measured one, in nine of them by 0.7 eV on average. So this gap may be too wide, and levels may lie nearer one edge or both than is given."]}, "run_times": ["HSE06 single point, with a search for lower states, in our DFT code (48 atoms): 163 s on 8 vCPUs (AMD EPYC).", "HSE06 relaxation, with a search for lower states, in our DFT code, 6 runs (48 atoms): 127 to 1,048 s each on 8 vCPUs (AMD EPYC, Intel Xeon).", "HSE06 band edges of the host in our DFT code (4 atoms): 5 s on 16 vCPUs (AMD EPYC).", "HSE06 relaxation of the host's own cell in our DFT code (4 atoms): 30 s on 8 vCPUs (Intel Xeon).", "HSE06 band edges of the host in our DFT code (4 atoms): 15 s on 8 vCPUs (AMD EPYC).", "DD-RSH-CAM single point, with a search for lower states, in our DFT code, 2 runs (48 atoms): 249 to 281 s each on 8 vCPUs (AMD EPYC, Intel Xeon).", "DD-RSH-CAM relaxation, with a search for lower states, in our DFT code, 6 runs (48 atoms): 233 to 1,975 s each on 8 vCPUs (AMD EPYC, Intel Xeon).", "DD-RSH-CAM band edges of the host in our DFT code (4 atoms): 12 s on 16 vCPUs (AMD EPYC).", "DD-RSH-CAM relaxation of the host's own cell in our DFT code (4 atoms): 20 s on 8 vCPUs (AMD EPYC).", "DD-RSH-CAM band edges of the host in our DFT code (4 atoms): 45 s on 8 vCPUs (Intel Xeon).", "HSE06 single point of a reference in our DFT code, 2 runs (1 to 2 atoms): 18 to 22 s each on 8 vCPUs (AMD EPYC).", "r²SCAN+rVV10 single point, with a search for lower states, in our DFT code, 3 runs (48 atoms): 29 to 354 s each on 8 vCPUs (AMD EPYC, Intel Xeon).", "r²SCAN+rVV10 single point of a reference in our DFT code, 2 runs (1 to 2 atoms): 4 to 7 s each on 8 vCPUs (AMD EPYC, Intel Xeon)."]}